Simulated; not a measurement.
{"formula": "CrPd4", "space_group": "I4/m", "property": "magnetic ground state among collinear orders", "method": {"name": "r²SCAN", "program": "dft", "known_error": "On metals of V to Ni other than oxides and halides in our tests, it told rightly whether a magnet has a net moment or is an antiferromagnet in 82 of 96, made strong magnets' net moments 14% too large on average, and gave moments to 13 of 22 that have no magnetic order. Its competing phases and elements may have used any of our builds. Put on one zero, their energies agreed within 0.13 meV per atom in nine of ten, but about one magnetic run in fifty ended in another state."}, "notes": ["The moments are spins alone, and a site's is that within a sphere whose radius is about 0.4 of its atom's shortest bond.", "r²SCAN puts the magnetic metals Cr, Fe and Co too low in energy beside many of their compounds, so one that has been made can seem unstable, most of all where that element is among its competing phases.", "Plain r²SCAN's moments in the antiferromagnetic metals that we tested were about right where the measured ones are large, but 1 to 2 μB too high where those are about 2 μB or less. Plain r²SCAN also gives moments, small or large, to many metals that have no magnetic order."], "caution": "Some of these results are doubtful; see the notes after them.", "values": {"magnetic_order": "antiferromagnetic", "kind_of_order_is_decided_in_this_method": true, "net_moment_μB_per_formula_unit": 0.0, "site_moments_μB": {"Cr": [3.3, -3.3]}, "list_of_orders": [{"order": "the ground state's order (spins opposed in none of the Cr–Cr pairs at 3.91 Å, all at 4.77 Å and none at 6.16 Å)", "energy_meV_per_magnetic_atom": -87}, {"order": "spins opposed in all of the Cr–Cr pairs at 3.91 Å, half at 4.77 Å and half at 6.16 Å", "energy_meV_per_magnetic_atom": -49}, {"order": "spins opposed in all of the Cr–Cr pairs at 3.91 Å, half at 4.77 Å and all at 6.16 Å", "energy_meV_per_magnetic_atom": -45}, {"order": "spins opposed in all of the Cr–Cr pairs at 3.91 Å, half at 4.77 Å and none at 6.16 Å", "energy_meV_per_magnetic_atom": -43}, {"order": "parallel spins", "energy_meV_per_magnetic_atom": 0}]}, "structure": {"cell": {"a": 6.173, "c": 3.873}, "sites": [["Cr", "2a", 0, 0, 0], ["Pd", "8h", 0.2023, 0.4004, 0]], "relaxed_in": "r²SCAN", "starting_structure": "a calculated one, made by putting other elements into a structure from the Materials Project or the Crystallography Open Database and relaxing it with the learned potential PET-OMat"}, "ground_state": {"method": "r²SCAN", "program": "dft", "energy_above_hull_meV_per_atom": 11}, "notes_on_the_results": {"notes": ["By their coarse meshes of k-points, the list's energies can be several meV off.", "Spins are parallel out to 3.87 Å, and opposed in all of the Cr–Cr pairs at 4.78 Å and in none at 6.17 Å. The spins form alternating (100) layers, 3.1 Å apart.", "This is the lowest state found from six collinear starts. The list's distances and energies, per Cr, are from rougher runs with fewer k-points, on the structure relaxed from parallel spins. With the two compared states relaxed and with the full k-points, this state lies 86 meV per Cr below parallel spins. The list leaves out further states, from −38 up."]}}